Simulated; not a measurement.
{"title": "NF₃ breaking its N–F bond, on bare Pt(111)", "sort": "an etchant's dissociation", "process": "chemical etching, by neutral molecules or atoms in a vacuum, with no ions, light or solvent", "equation": "the surface + NF₃(g) → F (on 1 Pt) + NF₂ (on 1 Pt)", "notation": "A star marks an atom that is bound to the rest of the solid, a dot a dangling bond, and (g) one molecule or atom in the gas.", "surface": "bare Pt(111).", "molecules": ["NF₃, nitrogen trifluoride"], "series": [{"series": "A molecule breaks one of its bonds on a bare surface (the surface: bare Pt(111))", "what_changes": "the etchant", "here": "NF₃"}, {"series": "A molecule breaks one of its bonds on a bare surface (the etchant: NF₃)", "what_changes": "the surface and its site", "here": "bare Pt(111)"}], "method": {"slab": "The slab was cut from the bulk crystal, with 4 atomic layers. The lowest 2 are held at the bulk's places. For this record DFT relaxed all but the 32 held atoms of the slab's 64 (Pt₆₄), in a periodic cell of 11.10 by 11.10 Å at 120° (1.07 nm²) that is 22.5 Å high.", "dft": "Plane-wave PAW DFT, with a cutoff of 570 eV (around which the plane waves fade out), a 3×3 mesh of k-points centred on Γ, Gaussian smearing of 0.2 eV and a dipole correction. Each gas is one molecule in a box, at the same cutoff. Structures were converged on r²SCAN+rVV10's own forces, to 0.03 eV/Å unless a doubt says otherwise, by our optimiser, in which a learned potential only chooses the next point. Each energy is then a single point with a search for lower electronic states, magnetic ones included. The values in rev-vdW-DF2 and RPBE are such single points on r²SCAN+rVV10's structures, and not those methods' own minima or saddles. RPBE has no dispersion term, so can put a state that dispersion binds, as it does a large adsorbed molecule, far too high.", "search": "Paths were searched with the potential PET-MAD (PET-MAD-S 1.6, learned from r²SCAN without spin), with D3(BJ) added. From 2 choices of reacting atoms it relaxed 103 poses with the bonds half made, tried to climb from 16 of them to saddles, and drove the bonds from 10 other starts, and found 14 paths, repeats included. The choices were of these sorts: with only F drawn to Pt; with F drawn to Pt and N to Pt. 4 of the lowest paths were then tried in DFT. The record gives one that runs downhill from the gas if there is one, and otherwise the lowest, preferring those without side reactions. Each saddle has a negative curvature in DFT, and was followed down on both sides. A lower path, or another reaction altogether, may exist. Any barrier between the gas and the path's start wasn't searched for in DFT. Beside those counts, a second search from 40 new starts, with another learned potential, offered DFT no further path. The lowest product was sought from poses of the whole gas, and then by 634 relaxations in another learned potential, with the fragments set down at random sites or as in like cases' products. DFT relaxed 9 of the forms that those searches gave. The times that are listed leave out those searches' runs on the potentials.", "zero_point_terms": "They are harmonic, from the vibrations of 6 atoms at and around the reacting bonds, with all the others held.", "warnings": "The optimiser's points go through the program's interface for dynamics, which can warn of a trajectory's energy whenever the search jumps to an unrelated structure. A real change of electronic state at a given structure shows against its single point, and is then listed as a doubt."}, "known_errors": ["This sort of step hasn't been checked against measurements. Where 17 saddles from the same search were set against experiments, mostly for small molecules on silicon and metals, r²SCAN+rVV10's energy from the gas was off by 0.38 eV on average (70% of their mean size), and too low in 16. In a related check of 14 measured bonds of H, O, Cl and I atoms to metals, r²SCAN+rVV10 overbound by a mean 12% (28% in the four with a halogen), where RPBE erred by 5%.", "In a random 44 steps with a whole barrier, a harder search from another seed moved that by a mean 0.04 eV (3%), and lowered no highest saddle by over 0.05 eV, but in two it found only a barrier 0.3 or 0.5 eV (5 or 48%) higher. Of eight with a partial or stray path, it lowered one by 1.05 eV (75% of those barriers' mean). Of 11 with no barrier, it gave a saddle in one. ", "Energies are electronic ones, extrapolated to no smearing, with no zero-point, thermal or entropy terms and no spin–orbit coupling. They hold for this slab and coverage, and the slab's size wasn't varied for this case."], "doubts": ["Some of these results are doubtful; see the notes after them."], "reacting_bonds": {"mechanism_searched": "One N–F bond parts. The halves were drawn towards open atoms of the surface, but are free to end anywhere, or to part further.", "site_and_mechanism": "with F drawn to Pt and N to Pt", "bonds_to_break": ["F66–N65"], "pairs_that_the_search_drew_together": ["Pt49–F66", "Pt50–N65"]}, "outcome": "One saddle was found on the path.", "values": [{"quantity": "barrier", "definition": "The energy of the saddle less that of the path's start.", "eV": {"r²SCAN+rVV10": 0.26, "rev-vdW-DF2": 0.19, "RPBE": 0.33}, "agreement": "The slab's 2 methods with dispersion span 0.07 eV, or 27% of r²SCAN+rVV10's value.", "zero_point_term_to_add_eV": {"r²SCAN+rVV10": -0.04}}, {"quantity": "saddle's energy from the gas", "definition": "The energy of the saddle less that of the reactants apart. It's negative where the saddle lies below the gas's level.", "eV": {"r²SCAN+rVV10": -0.07, "rev-vdW-DF2": 0.06, "RPBE": 0.82}, "agreement": "The slab's 2 methods with dispersion disagree on the sign, and span 0.13 eV. RPBE, without dispersion, has the opposite sign to r²SCAN+rVV10.", "zero_point_term_to_add_eV": {"r²SCAN+rVV10": -0.02}}, {"quantity": "reverse barrier", "definition": "The energy of the saddle less that of the path's end.", "eV": {"r²SCAN+rVV10": 1.53, "rev-vdW-DF2": 1.33, "RPBE": 1.37}, "agreement": "The slab's 2 methods with dispersion span 0.20 eV, or 13% of r²SCAN+rVV10's value.", "zero_point_term_to_add_eV": {"r²SCAN+rVV10": 0.0}}, {"quantity": "largest rise", "definition": "Each method's own largest rise from one state to a later one, between the reactants and the products, among the states that it calculated. In r²SCAN+rVV10 it's from the path's start to the saddle.", "eV": {"r²SCAN+rVV10": 0.26, "rev-vdW-DF2": 0.19, "RPBE": 0.82}, "agreement": "The slab's 2 methods with dispersion span 0.07 eV, or 27% of r²SCAN+rVV10's value.", "zero_point_term_to_add_eV": {"r²SCAN+rVV10": -0.04}}, {"quantity": "adsorption energy", "definition": "The energy of the path's start less that of the reactants apart. It's negative where the gas binds, before it reacts. Only places near the reacting sites were searched.", "eV": {"r²SCAN+rVV10": -0.34, "rev-vdW-DF2": -0.13, "RPBE": 0.49}, "agreement": "The slab's 2 methods with dispersion agree on the sign, and span 0.21 eV, or 62% of r²SCAN+rVV10's value. RPBE, without dispersion, has the opposite sign to r²SCAN+rVV10.", "zero_point_term_to_add_eV": {"r²SCAN+rVV10": 0.02}}, {"quantity": "reaction energy", "definition": "The energy of the path's end less that of the reactants apart. It's negative where the step releases energy. The product is the minimum in which this path ends, and may not be the lowest.", "eV": {"r²SCAN+rVV10": -1.6, "rev-vdW-DF2": -1.27, "RPBE": -0.54}, "agreement": "The slab's 2 methods with dispersion agree on the sign, and span 0.33 eV, or 21% of r²SCAN+rVV10's value. RPBE, without dispersion, has the same sign as r²SCAN+rVV10.", "zero_point_term_to_add_eV": {"r²SCAN+rVV10": -0.02}}], "rate_constants": {"about": "log₁₀ of rates in s⁻¹ over one saddle at one site, by harmonic transition-state theory. Each takes its method's energies, and r²SCAN+rVV10's quantum vibrations of the atoms that the zero-point terms cover, with those under 50 cm⁻¹ raised to that. The spread is that of the methods with dispersion. It isn't the whole error, since tunnelling, other paths, anharmonic motion and the other atoms' entropy are left out. None is given where a barrier is too low for the theory, or from a molecule that the method binds by under 3kT. They haven't been checked against measurements, and aren't rates of growth or etching.", "tables": [{"of": "From the gas over the saddle. It's for a free site and an ideal gas at 1 Torr, and holds while adsorbed molecules mostly desorb again. None is given where they would mostly fill the site.", "rates": [{"celsius": 25, "log10_per_second": {"r²SCAN+rVV10": 2.5, "rev-vdW-DF2": 0.2, "RPBE": -12.7}, "spread_in_decades": 2.3}, {"celsius": 250, "log10_per_second": {"r²SCAN+rVV10": 2.2, "rev-vdW-DF2": 0.9, "RPBE": -6.4}, "spread_in_decades": 1.3}, {"celsius": 600, "log10_per_second": {"r²SCAN+rVV10": 2.3, "rev-vdW-DF2": 1.5, "RPBE": -2.9}, "spread_in_decades": 0.8}]}, {"of": "From the path's start over the saddle. The molecule can desorb instead, so this doesn't rank gases by how readily they react.", "rates": [{"celsius": 25, "log10_per_second": {"r²SCAN+rVV10": 8.3, "rev-vdW-DF2": 9.4, "RPBE": null}, "spread_in_decades": 1.1}, {"celsius": 250, "log10_per_second": {"r²SCAN+rVV10": 10.0, "rev-vdW-DF2": null, "RPBE": null}}, {"celsius": 600, "log10_per_second": {"r²SCAN+rVV10": 11.0, "rev-vdW-DF2": null, "RPBE": null}}]}, {"of": "Backwards from the path's end over the saddle.", "rates": [{"celsius": 25, "log10_per_second": {"r²SCAN+rVV10": -13.5, "rev-vdW-DF2": -10.3, "RPBE": -10.8}, "spread_in_decades": 3.2}, {"celsius": 250, "log10_per_second": {"r²SCAN+rVV10": -2.4, "rev-vdW-DF2": -0.6, "RPBE": -0.9}, "spread_in_decades": 1.8}, {"celsius": 600, "log10_per_second": {"r²SCAN+rVV10": 3.5, "rev-vdW-DF2": 4.6, "RPBE": 4.4}, "spread_in_decades": 1.1}]}]}, "notes": ["A separate search over sites and conformers found no product of this equation alone that lies more than 0.05 eV below this path's."], "states": {"about": "All of these are r²SCAN+rVV10's, unless a key names another method. An atom's number is its place in the cell, and a bonded neighbour is any atom within about 1.3 times the sum of the covalent radii, which at a saddle can be a mere contact. Energies count from the surface before the step, with any arriving gas far away. An imaginary wavenumber is from DFT's curvature along a direction that the optimiser's model gave, so its size is a lower limit. Where a molecule has no bound empty level, its LUMO is a state of its box. A d band's centre is taken from 10 eV below the Fermi level to 5 eV above. The dipole is the whole cell's, and is positive where its positive end is on top.", "in_order": [{"state": "the surface before the step", "is": "a minimum", "bonded_neighbours_Å": {"Pt49": "9 Pt at 2.78 to 2.79", "Pt50": "9 Pt at 2.78 to 2.79"}, "bader_charges_e": {"Pt49": -0.05, "Pt50": -0.05}, "work_function_eV": 5.82, "d_band_centres_from_the_fermi_level_eV": {"Pt49": -2.43, "Pt50": -2.42}, "dipole_e_Å": 0.0}, {"state": "the arriving gas", "is": "a molecule of NF₃", "lengths_Å": {"F66–N65": 1.38}, "bonded_neighbours_Å": {"N65": "F67 1.38, F68 1.38, F66 1.38", "F66": "N65 1.38"}, "bader_charges_e": {"N65": 0.88, "F66": -0.29}, "homo_lumo_gap_eV": {"r²SCAN+rVV10": 8.08}}, {"state": "the path's start", "is": "a minimum", "energy_eV": -0.34, "lengths_Å": {"F66–N65": 1.38, "Pt49–F66": 3.4, "Pt50–N65": 2.28}, "bonded_neighbours_Å": {"Pt49": "9 Pt at 2.75 to 2.81", "Pt50": "N65 2.28, 9 Pt at 2.80 to 2.83", "N65": "F68 1.38, F67 1.38, F66 1.38, Pt50 2.28", "F66": "N65 1.38"}, "bader_charges_e": {"Pt49": -0.06, "Pt50": 0.05, "N65": 0.82, "F66": -0.27, "sum over the atoms from the gas": 0.0}, "work_function_eV": 5.47, "dipole_e_Å": 0.21}, {"state": "the saddle", "is": "a saddle", "energy_eV": -0.07, "lengths_Å": {"F66–N65": 1.67, "Pt49–F66": 2.6, "Pt50–N65": 2.0}, "imaginary_wavenumber_per_cm": 280, "bonded_neighbours_Å": {"Pt49": "9 Pt at 2.74 to 2.88", "Pt50": "N65 2.00, 9 Pt at 2.77 to 2.89", "N65": "F68 1.36, F67 1.36, F66 1.67, Pt50 2.00", "F66": "N65 1.67"}, "bader_charges_e": {"Pt49": 0.04, "Pt50": 0.14, "N65": 0.65, "F66": -0.39, "sum over the atoms from the gas": -0.25}, "work_function_eV": 5.75, "dipole_e_Å": 0.04}, {"state": "the path's end", "is": "a minimum", "energy_eV": -1.6, "lengths_Å": {"F66–N65": 2.86, "Pt49–F66": 1.95, "Pt50–N65": 1.99}, "bonded_neighbours_Å": {"Pt49": "F66 1.95, 9 Pt at 2.78 to 2.83", "Pt50": "N65 1.99, 9 Pt at 2.77 to 2.89", "N65": "F68 1.39, F67 1.41, Pt50 1.99", "F66": "Pt49 1.95"}, "bader_charges_e": {"Pt49": 0.32, "Pt50": 0.22, "N65": 0.39, "F66": -0.56, "sum over the atoms from the gas": -0.82}, "work_function_eV": 6.32, "dipole_e_Å": -0.29}]}, "structures": {"about": "Positions in Å of the reacting groups and the atoms that hold them, with the vacuum along +z. The minima and saddles are r²SCAN+rVV10's. The slab is periodic in its plane, so two bonded atoms may be printed a cell apart.", "the path's start": "Pt49 0.02 6.39 12.78; Pt50 -1.38 8.82 12.87; N65 -1.39 8.81 15.14; F66 -1.14 7.59 15.74; F67 -0.47 9.63 15.75; F68 -2.57 9.19 15.74", "the saddle": "Pt49 -0.02 6.37 12.79; Pt50 -1.48 8.84 12.90; N65 -1.25 8.56 14.87; F66 -0.38 7.18 15.23; F67 -0.55 9.48 15.60; F68 -2.35 8.35 15.63", "the path's end": "Pt49 0.00 6.40 12.84; Pt50 -1.42 8.85 12.97; N65 -1.34 8.86 14.96; F66 0.04 6.37 14.79; F67 -1.79 10.12 15.41; F68 -2.35 8.04 15.45"}, "notes_on_the_results": {"doubts": ["The program warned of the electronic state or energy of the surface before the step (unconfirmed nonmagnetic state).", "The program warned of the electronic state or energy of the path's start (unconfirmed nonmagnetic state).", "The program warned of the electronic state or energy of the saddle (unconfirmed nonmagnetic state).", "The program warned of the electronic state or energy of the path's end (unconfirmed nonmagnetic state)."]}, "run_times": ["search for the step's paths with the learned potential PET-MAD and D3(BJ) (68 atoms): 838 s on 16 vCPUs (AMD EPYC).", "starts for a second search with the learned potential PET-MAD and D3(BJ) (68 atoms): 336 s on 8 vCPUs (AMD EPYC).", "searches for saddles and their ends with a learned potential, and not DFT (68 atoms): 40 s on one shared H100.", "r²SCAN+rVV10 relaxation, with the learned potential PET-MAD choosing the steps, 13 runs (64 to 68 atoms): 124 to 441 s each on 16 vCPUs (AMD EPYC, AMD EPYC 9755, Intel Xeon, Intel Xeon 6975P-C).", "r²SCAN+rVV10 single point, with a search for lower electronic states, 16 runs (64 to 68 atoms): 1,555 to 7,021 s each on 16 vCPUs (AMD EPYC, AMD EPYC 9755, Intel Xeon, Intel Xeon 6975P-C).", "r²SCAN+rVV10 relaxation of a molecule in the DFT code, with the learned potential PET-MAD choosing the steps (4 atoms): 17 s on 8 vCPUs (AMD EPYC).", "r²SCAN+rVV10 single point of a molecule in the DFT code, with a search for lower electronic states (4 atoms): 14 s on 8 vCPUs (AMD EPYC).", "r²SCAN+rVV10 search for saddles and their ends in the DFT code, with the learned potential PET-MAD choosing the steps (68 atoms): 4,916 s on 16 vCPUs (Intel Xeon).", "rev-vdW-DF2 single point of a molecule in the DFT code, with a search for lower electronic states (4 atoms): 11 s on 8 vCPUs (AMD EPYC).", "RPBE single point of a molecule in the DFT code, with a search for lower electronic states (4 atoms): 6 s on 8 vCPUs (AMD EPYC).", "rev-vdW-DF2 single point, with a search for lower electronic states (64 atoms): 943 s on 16 vCPUs (Intel Xeon).", "RPBE single point, with a search for lower electronic states (64 atoms): 487 s on 16 vCPUs (Intel Xeon).", "rev-vdW-DF2 single points on 3 structures in the DFT code, with a search for lower electronic states (68 atoms): 4,005 s on 16 vCPUs (Intel Xeon).", "RPBE single points on 3 structures in the DFT code, with a search for lower electronic states (68 atoms): 2,197 s on 16 vCPUs (Intel Xeon).", "r²SCAN+rVV10 force constants by finite differences in the DFT code, 4 runs (64 to 68 atoms): 433 to 2,898 s each on 16 vCPUs (AMD EPYC, Intel Xeon).", "r²SCAN+rVV10 force constants by finite differences in the DFT code (4 atoms): 47 s on 8 vCPUs (AMD EPYC)."]}